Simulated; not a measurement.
{"material": "amorphous Ge₄₂As₂₈Se₃₀", "nominal_atomic_percent": {"As": 28.0, "Ge": 42.0, "Se": 30.0}, "how_its_cells_were_made": "A learned potential (a NEP) cooled 6 melts of about 100 atoms (starting temperature 1200 K) at 0.7 K/ps, under 0.3 GPa, and another, PET-MAD, annealed them. VASP, in r²SCAN+rVV10 without spin, then relaxed each glass's atoms and volume at 0 K. The melts were cooled under a load, which was chosen to bring six trial glasses near their measured densities. So fast a quench leaves more disorder than a real glass has, and the composition may really crystallise or unmix.", "cell": "Number 5 of 6. One cell's values scatter about the glass's.", "atoms_in_the_cell": {"As": 28, "Ge": 42, "Se": 30}, "structure": {"method": "A learned potential's quench, last relaxed in r²SCAN+rVV10 by our DFT code.", "cubic_cell_side_angstrom": 13.664, "positions_angstrom": {"As": [[12.17, 12.49, 10.37], [9.99, 3.6, 3.91], [13.08, 6.98, 7.89], [11.08, 1.31, 4.1], [2.86, 4.09, 11.96], [2.39, 8.3, 10.63], [7.56, 12.06, 8.0], [12.96, 13.2, 6.83], [10.78, 12.04, 7.33], [8.54, 13.26, 11.27], [5.5, 11.83, 4.64], [8.13, 12.91, 1.87], [2.6, 2.86, 2.2], [5.9, 13.43, 0.92], [3.2, 6.35, 9.27], [12.54, 7.96, 13.05], [7.83, 10.49, 1.35], [5.85, 2.51, 4.29], [13.64, 9.76, 0.68], [6.41, 5.89, 6.61], [7.35, 1.97, 6.16], [13.25, 1.7, 13.04], [9.89, 12.31, 5.03], [12.33, 9.06, 5.21], [7.83, 8.87, 5.34], [9.72, 0.63, 7.74], [11.19, 10.67, 3.68], [1.16, 5.22, 13.34]], "Ge": [[5.85, 0.06, 7.02], [6.19, 1.99, 13.45], [7.59, 4.14, 3.33], [11.66, 1.59, 6.52], [5.32, 1.0, 9.23], [9.39, 13.66, 13.56], [9.11, 9.41, 3.26], [11.41, 6.91, 4.38], [4.08, 3.25, 0.27], [1.78, 6.46, 7.26], [7.67, 3.62, 9.87], [5.22, 7.4, 8.25], [2.09, 5.44, 3.99], [0.99, 9.2, 4.15], [7.77, 5.42, 12.84], [12.35, 9.75, 10.97], [9.91, 8.48, 12.63], [7.86, 3.45, 0.87], [10.54, 5.03, 5.84], [10.47, 0.57, 10.06], [5.5, 0.28, 3.31], [6.97, 1.52, 11.07], [9.43, 5.31, 9.49], [0.37, 12.9, 4.49], [0.77, 1.46, 1.47], [6.87, 6.56, 2.12], [12.97, 12.95, 12.61], [6.43, 3.65, 7.73], [1.64, 1.97, 11.71], [5.67, 10.3, 2.65], [11.76, 4.23, 2.03], [3.11, 0.72, 3.35], [8.81, 6.28, 7.26], [0.58, 6.92, 11.66], [7.69, 11.28, 5.68], [2.86, 6.83, 0.5], [3.8, 13.06, 10.25], [11.46, 4.05, 9.02], [6.03, 10.4, 8.92], [12.57, 3.89, 6.82], [0.32, 13.4, 9.04], [2.06, 8.88, 1.8]], "Se": [[2.53, 7.67, 5.29], [13.49, 5.43, 9.79], [1.03, 11.24, 12.79], [13.26, 6.05, 3.09], [4.52, 9.5, 7.31], [4.06, 7.76, 12.35], [11.14, 2.67, 10.92], [3.71, 10.59, 1.27], [9.96, 2.28, 0.49], [11.27, 12.26, 0.45], [13.14, 2.49, 3.32], [5.11, 11.22, 10.99], [2.08, 4.36, 6.2], [3.08, 0.19, 12.38], [13.64, 9.07, 8.84], [1.14, 1.94, 9.37], [2.14, 11.89, 9.01], [9.98, 9.54, 10.47], [6.18, 5.06, 11.11], [7.12, 7.6, 13.56], [2.03, 0.87, 5.43], [1.65, 12.98, 1.97], [4.56, 5.37, 1.49], [5.48, 8.08, 3.47], [9.6, 8.55, 6.98], [6.81, 8.31, 9.79], [4.26, 3.03, 8.54], [9.94, 5.96, 11.81], [9.89, 7.26, 2.5], [1.89, 11.1, 5.17]]}}, "density": {"method": "The volume that VASP's r²SCAN+rVV10 gave after the learned potential's quench.", "known_error": "It was about 4% under the measured density in 32 chalcogenide glasses and films.", "g_per_cm3": 4.89}, "thermal_conductivity": {"method": "Calculated by the harmonic theory of Allen and Feldman, in r²SCAN+rVV10 without spin, by our plane-wave PAW DFT code. That relaxed the cell's atoms again at its volume, to 0.003 eV/Å, and found its force constants by perturbation theory, at 300 eV and Γ. They were interpolated to 4×4×4 wavevectors. The long-ranged forces of the Born charges are left out in this cell, where the filled and empty levels at that k-point, which may be a defect's, lie within 0.5 eV, and the levels there are smeared by 0.05 eV. A mode's diffusivity sums its couplings to the others by the heat flux, and we gave that sum's delta function a Gaussian's standard deviation of 0.48 meV, which is four spacings of the lower half of the modes. The modes have Bose–Einstein statistics, and the structure is frozen at every temperature. Anharmonicity, the long free paths of sound waves, any electrons' heat and a film's interfaces are left out.", "known_error": "It usually reads low, and it failed its check on changes. For about 35 chalcogenide glasses and films at room temperature, it gave a median of about 0.75 of the measured value, and 0.6 to 1.15 for eight in ten. Most bulk selenides read about 0.7, as did Ge₂Sb₂Te₅, the best-measured film, while one laboratory's films and two Te-rich glasses mostly read high. It followed the changes among bulk Ge–Ga–Se glasses, but among like tellurides it did worse than assuming none. Other temperatures are unchecked, and many such glasses soften or crystallise below 600 K.", "at_300_k_w_per_m_k": 0.226, "along_x_y_and_z_at_300_k_w_per_m_k": [0.241, 0.227, 0.21], "by_temperature_w_per_m_k": {"100 K": 0.199, "150 K": 0.214, "200 K": 0.221, "250 K": 0.224, "300 K": 0.226, "400 K": 0.228, "500 K": 0.229, "600 K": 0.229}}, "run_times": ["r²SCAN+rVV10 relaxation, perturbation theory and Allen–Feldman sums in our DFT code (100 atoms): 904 s on 16 vCPUs (AMD EPYC)."]}